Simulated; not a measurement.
{"formula": "Sr2Pt4Al3Si", "space_group": "P-4m2", "property": "Bader charges", "method": {"name": "r²SCAN, with Bader's analysis of the density", "program": "our DFT code", "known_error": "In our tests on over 100 crystals, our DFT code's and VASP's mean charges of an element differed by 0.01 e in the median, and by about 0.3 e at most, in perchlorates, where our DFT code's match a calculation with all the electrons."}, "notes": ["Sites are numbered by element in the order of the structure's list, and are given only where an element's atoms differ by 0.05 e or more.", "A Bader charge is not an oxidation state: in a salt it's usually smaller, and in an alloy it also counts how the atoms share the space.", "Our own script averages the atoms' charges, and gives any maximum of the density on a bond between two like atoms of a non-metal or metalloid to those atoms.", "Electrons between the atoms, as in an electride, count as an atom's unless the density has a maximum there.", "The values leave out spin–orbit coupling."], "structure": {"cell": {"a": 4.409, "c": 9.954}, "sites": [["Sr", "2g", 0, 0.5, 0.2491], ["Pt", "1a", 0, 0, 0], ["Pt", "1b", 0.5, 0.5, 0], ["Pt", "2g", 0, 0.5, 0.6212], ["Al", "1c", 0.5, 0.5, 0.5], ["Al", "2g", 0, 0.5, 0.8765], ["Si", "1d", 0, 0, 0.5]], "relaxed_in": "r²SCAN", "starting_structure": "a calculated one from the Alexandria database"}, "values": {"mean_charges_e": {"Sr": 1.41, "Pt": -2.24, "Al": 1.86, "Si": 0.55}, "charges_of_unlike_sites_e": {"Pt1": -1.93, "Pt2": -1.94, "Pt3": -2.54}, "mean_basin_volumes_Å3": {"Sr": 17.4, "Pt": 30.4, "Al": 7.4, "Si": 15.0}}, "ground_state": {"method": "r²SCAN", "program": "our DFT code", "energy_above_hull_meV_per_atom": 60, "magnetic_order": "none"}, "run_times": {"this_property": ["Our DFT code, r²SCAN single point with Bader charges (10 atoms, 486 k-points): 40 s on 4 vCPUs (AMD EPYC)."]}}